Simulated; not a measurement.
{"formula": "C16H6O8Pb2", "space_group": "C2/m", "property": "self-trapping of a carrier as a small polaron", "of": {"carrier": "electron"}, "method": {"name": "r²SCAN+rVV10 supercell at one k-point, searched from several distortions in PBEsol, with the carrier's self-interaction avoided by taking its energy from an orbital of the distorted, neutral cell and its forces from a run with a twentieth of it, and corrected for the cell's size", "program": "VASP 6.6.1, with our DFT code for the permittivities, and pydefect 0.10.1 for the correction", "known_error": "In 34 cases in oxides and halides, of which only three were free holes, it agreed with measurement on whether a carrier traps itself."}, "notes": ["The values leave out spin–orbit coupling.", "The remaining notes are on the crystal's structure and ground state.", "The gap in r²SCAN+rVV10 is typically 20 to 30% too narrow, by our tests."], "caution": "Some of these results are doubtful; see the notes after them.", "values": {"trapping_energy_eV": null}, "structure": {"cell": {"a": 9.13, "b": 18.686, "c": 4.608, "beta": 117.89}, "sites": [["Pb", "4g", 0, 0.2254, 0], ["H", "4i", 0.113, 0, 0.396], ["H", "8j", 0.0911, 0.3847, 0.7246], ["C", "4i", 0.1986, 0, 0.6556], ["C", "4i", 0.4344, 0, 0.3263], ["C", "8j", 0.1305, 0.4361, 0.8449], ["C", "8j", 0.1889, 0.1323, 0.6407], ["C", "8j", 0.2466, 0.4358, 0.1757], ["O", "8j", 0.1202, 0.1274, 0.3308], ["O", "8j", 0.2047, 0.1908, 0.7917]], "relaxed_in": "r²SCAN+rVV10", "starting_structure": "a measured one from the Crystallography Open Database"}, "ground_state": {"method": "r²SCAN+rVV10", "program": "our DFT code", "energy_above_hull_meV_per_atom": 172, "magnetic_order": "none"}, "notes_on_the_results": {"notes": ["The supercell has 96 atoms, and its images lie 9.5 Å apart. In that cell, at one mean-value k-point, away from Γ, VASP relaxed three starting distortions with PBEsol, and then with r²SCAN+rVV10 the lowest that stayed localised. In r²SCAN+rVV10, at that k-point, the undistorted cell's lowest empty orbital is 80% on C and 12% on O, counting only what lies within spheres about the atoms, which would miss much of it if it is s-like. The electron's level is the energy of the lowest empty orbital of the distorted, neutral cell.", "The numbers below aren't settled, and the electron may not be trapped at all, since it is spread over many atoms, and bound only by the correction for the cell's size.", "The electron may trap itself, but gains only 0.09 eV over a free one at the conduction-band bottom, which is within this method's error. Its level lies 0.49 eV below that edge, and the distortion costs 0.40 eV of that. But little of this electron lies on any one atom. Beside defects, such electrons came out up to 1 eV deeper than in HSE06, so it may really be free.", "17% of its orbital is on one C, with 18% in all on two more C and 7% on one O, up to 5.0 Å away. The first C's bond to H, of 1.08 Å, hardly changes, and its 2 bonds to C, of 1.40 Å, lengthen by 0.01 Å.", "These energies already include pydefect's correction for the cell's small size, mostly for the ions' polarisation beyond it. It lowers the electron's energy by 0.19 eV and deepens its level by 0.41 eV, but those parts depend on the supercell, and only the totals belong to the crystal. The correction uses a high-frequency permittivity of 2.8 to 4.5 by axis, and a static permittivity of 5.8 to 9.5 by axis.", "Hopping barrier: not settled, since at a hop's midpoint the carrier spreads too far for this cell to show whether it is still bound."]}, "run_times": {"this_property": ["Our DFT code, r²SCAN single point (32 atoms, 36 k-points): 16 s on 4 vCPUs (AMD EPYC).", "Our DFT code, r²SCAN single point (32 atoms, 120 k-points): 10 s on 16 vCPUs (AMD EPYC).", "Our DFT code, r²SCAN single point with band energies, 3 runs (32 atoms, 36 k-points): from 9 s (bands at 33 k-points) to 14 s (bands at 99 k-points) on 16 vCPUs (AMD EPYC), summing to 32 s.", "Our DFT code, r²SCAN DFPT Γ-point phonons, permittivity and Born charges with their ground state (32 atoms, 54 k-points, further k-points of its own for the field's response): 73 s on 16 vCPUs (AMD EPYC).", "pydefect, finite-size charge corrections, 6 runs: 3 to 10 s each on 4 vCPUs, summing to 40 s."]}}